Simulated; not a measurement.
{"formula": "YZr", "space_group": "Pmmn", "property": "orbital make-up of the electronic states", "method": {"name": "r²SCAN, with Löwdin's projections of the states", "program": "our DFT code", "known_error": "In our tests on 61 crystals, our DFT code and VASP agreed within 0.05 eV on a centre and 1 point on a share nine times in ten, but another choice of orbitals often changes a share by 10 to 60% of itself, and typically moves a centre by 0.1 eV, or by 0.3 for an early metal's d and 0.7 for a metal's p."}, "notes": ["Our DFT code projects the states on free atoms' orbitals, made orthogonal by Löwdin's method, and our own script averages over energy, so counts and shares are approximate.", "A shell's centre is the mean energy of the middle 80% of its filled states, over all its element's atoms, and its marks are the means around their 10% and 90% points. Its count includes its share of the bonds, so a formally empty shell has one too.", "Energies are from the Fermi level, and states are counted down to −17 eV. A shell may have gaps between its marks, so its centre is a mean and needn't be a level. Weight in a distant band can pull a mark far out, and the centre too.", "Densities of states are of both spins, and are converged to about 5%, except beside narrow peaks and in dips. Those at the Fermi level are averaged over about 0.1 eV, so beside a steep edge they take in its tail.", "The rest of the states lies in shells that aren't named, such as most elements' outer s, or in no orbital, as between the atoms. Most metals' empty p shells aren't projected on, so their neighbours' counts and shares take in part of that weight.", "The d shell of Y is wide enough to take in part of the neighbours' states, so its weight in the filled states and at the Fermi level can be too high."], "caution": "The crystal's structure or ground state is in some doubt; see the notes after the results.", "values": {"filled_shells": {"Y 4d": {"electrons_per_atom": 2.1, "centre_eV": -1.02, "lower_mark_eV": -2.2, "upper_mark_eV": -0.2}, "Zr 4d": {"electrons_per_atom": 3.0, "centre_eV": -1.21, "lower_mark_eV": -2.3, "upper_mark_eV": -0.3}}, "states_at_the_fermi_level_per_eV_per_atom": 1.11, "mean_states_per_eV_per_atom_in_ranges_from_the_fermi_level": {"−1.5 to 0 eV": 1.28, "−0.3 to 0 eV": 1.28, "0 to 0.3 eV": 1.06, "0 to 1.5 eV": 1.4}, "shares_at_the_fermi_level_percent": {"Y 4d": 52, "Zr 4d": 35, "the rest": 13}, "states_at_the_fermi_level_per_eV_per_atom_of_its_element": {"Y 4d": 1.15, "Zr 4d": 0.78}}, "structure": {"origin_choice": 2, "cell": {"a": 3.401, "b": 5.375, "c": 12.142}, "sites": [["Y", "2a", 0.25, 0.25, 0.0583], ["Y", "2b", 0.25, 0.75, 0.2236], ["Zr", "2a", 0.25, 0.25, 0.5341], ["Zr", "2b", 0.25, 0.75, 0.6836]], "relaxed_in": "r²SCAN", "starting_structure": "a calculated one from the Open Quantum Materials Database"}, "ground_state": {"method": "r²SCAN", "program": "our DFT code", "energy_above_hull_meV_per_atom": 88, "magnetic_order": "ferromagnetic", "kind_of_order_is_decided_in_this_method": false}, "notes_on_the_results": {"notes": ["Within 1.5 eV of the Fermi level the density of states, per eV and atom and averaged over about 0.1 eV, is highest (1.83) at +1.20 eV. Within 1.5 eV of the Fermi level it is lowest (0.88) at −1.15 eV.", "The remaining notes are on the crystal's structure and ground state.", "Another structure of this formula, one from OQMD in space group Pbcm, lies 23 meV per atom below the crystal.", "The magnetic order is undecided, since the lowest states are too close to rank with confidence. DFT often gives a metal weak moments that the real one lacks, so this one's may not be real."]}, "run_times": {"this_property": ["Our DFT code, r²SCAN single point with density of states, 2 runs (8 atoms, 1,368-point k-mesh for the density of states, spin-polarised): 80 s (210 k-points) and 2.4 min (800 k-points) on 16 vCPUs (Intel Xeon)."]}}